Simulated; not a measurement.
{"formula": "La2Ni4SnSb3", "space_group": "P-4m2", "property": "Bader charges", "method": {"name": "r²SCAN, with Bader's analysis of the density", "program": "our DFT code", "known_error": "In our tests on over 100 crystals, our DFT code's and VASP's mean charges of an element differed by 0.01 e in the median, and by about 0.3 e at most, in perchlorates, where our DFT code's match a calculation with all the electrons."}, "notes": ["Sites are numbered by element in the order of the structure's list, and are given only where an element's atoms differ by 0.05 e or more.", "A Bader charge is not an oxidation state: in a salt it's usually smaller, and in an alloy it also counts how the atoms share the space.", "Our own script averages the atoms' charges, and gives any maximum of the density on a bond between two like atoms of a non-metal or metalloid to those atoms.", "Electrons between the atoms, as in an electride, count as an atom's unless the density has a maximum there.", "The values leave out spin–orbit coupling."], "structure": {"cell": {"a": 4.451, "c": 10.166}, "sites": [["La", "2g", 0, 0.5, 0.2388], ["Ni", "1a", 0, 0, 0], ["Ni", "1b", 0.5, 0.5, 0], ["Ni", "2g", 0, 0.5, 0.6252], ["Sn", "1c", 0.5, 0.5, 0.5], ["Sb", "1d", 0, 0, 0.5], ["Sb", "2g", 0, 0.5, 0.8742]], "relaxed_in": "r²SCAN", "starting_structure": "a calculated one from the Alexandria database"}, "values": {"mean_charges_e": {"La": 1.53, "Ni": -0.44, "Sn": 0.01, "Sb": -0.43}, "charges_of_unlike_sites_e": {"Ni1": -0.34, "Ni2": -0.34, "Ni3": -0.54, "Sb1": -0.29, "Sb2": -0.5}, "mean_basin_volumes_Å3": {"La": 22.1, "Ni": 15.5, "Sn": 21.7, "Sb": 24.5}}, "ground_state": {"method": "r²SCAN", "program": "our DFT code", "energy_above_hull_meV_per_atom": 6, "magnetic_order": "none"}, "run_times": {"this_property": ["Our DFT code, r²SCAN single point with Bader charges (10 atoms, 432 k-points): 48 s on 4 vCPUs (AMD EPYC)."]}}